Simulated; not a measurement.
{"formula": "MgGa2Br8", "space_group": "C2/m", "property": "band gap", "method": {"name": "HSE06, without phonons or spin–orbit coupling, but for the values that name the coupling", "program": "dft"}, "notes": ["HSE06's band edges were sought on its k-mesh, at points where the ground state's bands lie at or near their edges, and where its own levels pointed to a narrower gap. So a place that symmetry doesn't fix is usually taken from those bands, and is only rough.", "The change that spin–orbit coupling makes to the gap is from HSE06 made self-consistent with it.", "Coordinates of k are in the reciprocal axes of the conventional cell."], "caution": "The crystal's structure or ground state is in some doubt; see the notes after the results.", "values": {"band_gap_eV": 4.24, "gap_type": "indirect, but nearly direct", "valence_top_at": "near k = (0.33, 0, 0.12)", "conduction_bottom_at": "Γ", "least_direct_gap_eV": 4.26, "least_direct_gap_at": "Γ", "band_gap_with_spin_orbit_eV": 4.1, "gap_type_with_spin_orbit": "direct", "valence_top_with_spin_orbit_at": "Γ", "least_direct_gap_with_spin_orbit_eV": 4.1}, "structure": {"cell": {"a": 13.319, "b": 8.052, "c": 6.292, "beta": 92.79}, "sites": [["Mg", "2a", 0, 0, 0], ["Ga", "4i", 0.1775, 0, 0.6222], ["Br", "4i", 0.1741, 0, 0.2485], ["Br", "4i", 0.3426, 0, 0.7392], ["Br", "8j", 0.0852, 0.2255, 0.758]], "relaxed_in": "r²SCAN+rVV10", "starting_structure": "a calculated one from the Alexandria database"}, "ground_state": {"method": "r²SCAN+rVV10", "program": "dft", "energy_above_hull_meV_per_atom": 7, "band_gap_eV": 3.47, "magnetic_order": "none"}, "notes_on_the_results": {"notes": ["At their nearest, the two edges' k-points lie 0.21 Å⁻¹ apart.", "The remaining notes are on the crystal's structure and ground state.", "The crystal's relaxation moved far from the starting structure.", "The crystal lies 7 meV per atom above another structure of this formula, one built by analogy with a form of MgAl₂Cl₈, in space group C2/c."], "on_the_method": {"known_error": "In our tests on ten ionic halides to which it gave 4 to 6 eV, HSE06 was 1.1 to 2.6 eV narrower than the measured band gap."}}, "run_times": {"this_property": ["HSE06 single point with band energies, 2 runs (11 atoms): 9 s (12 k-points, bands at 5 k-points) and 14 s (18 k-points, bands at 6 k-points) on 16 vCPUs (Intel Xeon).", "r²SCAN+SOC single point with band energies (11 atoms, 24 k-points, with a search for the band edges over many further k-points): 21 s on 16 vCPUs (Intel Xeon).", "HSE06+SOC single point with band energies (11 atoms, 12 k-points, bands at 1 k-point): 65 s on 16 vCPUs (Intel Xeon).", "r²SCAN single point, 2 runs (11 atoms): 19 s (30 k-points) and 39 s (120 k-points) on 4 vCPUs (Intel Xeon).", "r²SCAN single point with band energies (11 atoms, 30 k-points, bands at 68 k-points): 9 s on 16 vCPUs (Intel Xeon).", "r²SCAN single point with band energies (11 atoms, 30 k-points, bands at 29 k-points): 19 s on 4 vCPUs (Intel Xeon).", "Together these used 37 vCPU-minutes."]}}